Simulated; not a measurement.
{"formula": "Sc6CO2N2", "space_group": "C2/m", "property": "optical response and colour of a metal", "method": {"name": "r²SCAN", "program": "dft", "known_error": "In our tests on 21 metals, its reflectance near 633 nm missed the measured one by 4 percentage points in the median, but by 19 to 28 in copper, TiN and AuAl₂, and in an earlier test by 38 in VN."}, "notes": ["The spectrum is that of independent particles, without local fields or spin–orbit coupling. The free electrons' damping isn't calculated, but taken as 0.1 eV. The transitions between bands are smeared by 0.1 eV, and their lifetimes, which would smooth peaks and dips, are left out.", "A reflectance is a flat surface's at normal incidence, and the colour is that of its mirror reflection in daylight. They and ε are means over polarisations. The film is free-standing and has that mean ε, and the sunlight is AM1.5G. The sphere is far smaller than the wavelength, and a value for a range is a mean over photon energy.", "The lowest plasmon is taken as the first energy at which ε₁ rises through zero with an ε₂ under 2, or under 5 if that zero is sharp. The strongest peak of energy loss can lie far higher. Over 8 eV ε₁ often grazes zero, so the plasmon can be many eV wide, and another zero could have counted. Its energy hasn't been tested against measurement."], "structure": {"cell": {"a": 5.544, "b": 9.63, "c": 5.532, "beta": 109.49}, "sites": [["Sc", "4i", 0.2477, 0, 0.7646], ["Sc", "8j", 0.2404, 0.1721, 0.2389], ["C", "2a", 0, 0, 0], ["O", "4h", 0, 0.1667, 0.5], ["N", "4g", 0, 0.333, 0]], "relaxed_in": "r²SCAN", "starting_structure": "a calculated one from the Alexandria database"}, "values": {"unscreened_plasma_energy_of_free_electrons_eV": 3.41, "least_unscreened_plasma_energy_over_polarisations_eV": 2.85, "polarisation_of_plasmon_and_onset": "in the direction in which the crystal conducts best", "lowest_plasmon_eV": 13.13, "interband_onset_eV": null, "reflectance_percent": {"450 nm": 27, "550 nm": 27, "633 nm": 33, "650 nm": 35}, "permittivity_at_633_nm": {"ε1": 1.3, "ε2": 6.8}, "interband_ε2": {"0.5 eV": 26, "0.75 eV": 13, "1 eV": 7.8, "1.25 eV": 8.7, "1.5 eV": 8.5, "2 eV": 6.5, "3 eV": 5.6, "5 eV": 5.7}, "colour_CIELAB": {"L*": 60, "a*": 7, "b*": 1, "C*": 7}, "sunlight_absorbed_by_an_opaque_piece_percent": 60, "daylight_through_a_10_nm_film_percent": 57, "width_of_hyperbolic_range_eV": 0.0, "absorption_of_a_small_sphere_in_water_um2_per_um3": {"400 to 700 nm": 22, "700 to 1350 nm": 13}, "mean_interband_ε2_from_800_to_2500_nm": 11}, "ground_state": {"method": "r²SCAN", "program": "dft", "energy_above_hull_meV_per_atom": 13, "magnetic_order": "none"}, "notes_on_the_results": {"notes": ["The free electrons' plasma energy is 3.41 eV (3.8 along b, 3.6 at 12° from a and 2.9 at 31° from c). The plasmon is given for light polarised in the direction in which the crystal conducts best. That polarisation's ε₁ first rises through zero at 1.35 eV, but with an ε₂ of 8.1 that is too damped to count as a plasmon. The lowest zero that is sharp, or has little loss, is the plasmon at 13.13 eV.", "Up to 8 eV, the mean ε₂ of the transitions between bands has a local peak of 7.0 at 5.9 eV. For light polarised in the direction in which the crystal conducts best, the ε₂ of the transitions between bands is already over 1 at 0.3 eV, the lowest energy that is looked at, so no onset is given. A clear window, in which it stays under 1 just above the plasmon, is looked for only where the plasmon lies under 5 eV.", "At 633 nm, depending on the polarisation, the reflectance runs from 29 to 36%, a contrast of 6 points by the unrounded values.", "Between 0.5 and 5 eV, a small sphere of it in water absorbs with its most prominent peak at 3.28 eV, where its cross-section for each volume is 27 μm² per μm³ and ε is 2.3 + 4.8i for the polarisation that absorbs most. By 5 eV that cross-section has risen further, to 34. The sphere's plasmon needs ε₁ near −3.5 and a small ε₂.", "From 1.02 eV to 1.93 eV, ε₁ is negative for one polarisation and positive for another. But to count as hyperbolic it has to be larger in size than ε₂ in both, and no such range is 0.05 eV wide. Within that stretch it comes nearest at 1.18 eV, where ε is −3.1 + 8.1i along b and 3.1 + 7.9i at 32° from c."]}, "run_times": {"this_property": ["r²SCAN single point with independent-particle optics (11 atoms, 8×8×8 k-mesh, 123 bands, k·p interpolation between the k-points): 44 s on 16 vCPUs (AMD EPYC)."]}}